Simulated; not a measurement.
{"formula": "K3AgCu2Br8", "space_group": "P-3m1", "property": "Bader charges", "method": {"name": "r²SCAN+U+rVV10 (U = 3 eV on Cu), with Bader's analysis of the density", "program": "our DFT code", "known_error": "In our tests on over 100 crystals, our DFT code's and VASP's mean charges of an element differed by 0.01 e in the median, and by about 0.3 e at most, in perchlorates, where our DFT code's match a calculation with all the electrons."}, "notes": ["Sites are numbered by element in the order of the structure's list, and are given only where an element's atoms differ by 0.05 e or more.", "A Bader charge is not an oxidation state: in a salt it's usually smaller, and in an alloy it also counts how the atoms share the space.", "Our own script averages the atoms' charges, and gives any maximum of the density on a bond between two like atoms of a non-metal or metalloid to those atoms.", "Electrons between the atoms, as in an electride, count as an atom's unless the density has a maximum there.", "The remaining notes are on the crystal's structure and ground state.", "r²SCAN+U+rVV10 can choose the wrong magnetic order, or give one to a crystal that really has none."], "caution": "The crystal's structure or ground state is in some doubt; see the notes after the results.", "structure": {"cell": {"a": 7.244, "c": 9.288}, "sites": [["K", "1a", 0, 0, 0], ["K", "2d", "1/3", "2/3", 0.3943], ["Ag", "1b", 0, 0, 0.5], ["Cu", "2d", "1/3", "2/3", 0.8141], ["Br", "2d", "1/3", "2/3", 0.0598], ["Br", "6i", 0.1668, 0.8332, 0.6814]], "relaxed_in": "r²SCAN+U+rVV10 (U = 3 eV on Cu)", "starting_structure": "a calculated one from the Alexandria database"}, "values": {"mean_charges_e": {"K": 0.88, "Ag": 0.63, "Cu": 0.64, "Br": -0.57}, "charges_of_unlike_sites_e": {"Br1": -0.61, "Br2": -0.55}, "mean_basin_volumes_Å3": {"K": 23.4, "Ag": 17.0, "Cu": 14.8, "Br": 38.1}}, "ground_state": {"method": "r²SCAN+U+rVV10", "program": "our DFT code", "energy_above_hull_meV_per_atom": 67, "magnetic_order": "antiferromagnetic", "kind_of_order_is_decided_in_this_method": false}, "notes_on_the_results": {"notes": ["The remaining notes are on the crystal's structure and ground state.", "The magnetic order is undecided, since the lowest states are too close to rank with confidence.", "The ground state's Fermi level lies about 0.2 eV below a gap of about 3.0 eV, with 2 holes between them for every 14 atoms.", "The crystal comes out as a metal with its U, which suits insulators: a U favours moments, and an order of charges or orbitals that would open a gap can be missed."]}, "run_times": {"this_property": ["Our DFT code, r²SCAN+U+rVV10 single point with Bader charges (14 atoms, 288 k-points, spin-polarised): 2.3 min on 16 vCPUs (Intel Xeon)."]}}